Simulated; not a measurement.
{"formula": "CuCdAlTe3", "space_group": "Cm", "property": "surface energy and band edges", "of": {"face": "(5 1 -2)", "terminations": ["Te, with CuCdAlTe2 at 0.17 Å beneath it as cut", "CuCdAlTe2, with Te at 0.17 Å beneath it as cut"]}, "method": {"name": "r²SCAN+rVV10 on a slab", "program": "dft"}, "notes": ["The slab's two sides differ, so its energy and stress are their means, and any pair of numbers is in the order of the terminations.", "The slab is bare and stoichiometric. A learned potential (PET-OMat) chose its cut.", "The values leave out spin–orbit coupling.", "The remaining notes are on the crystal's structure and ground state.", "r²SCAN+rVV10 puts Cu's and Ag's filled d levels too high, so such a compound's gap is typically 0.6 to 1.1 eV too narrow, and can close."], "caution": "Some of these results are doubtful; see the notes after them.", "structure": {"cell": {"a": 14.451, "b": 4.342, "c": 6.21, "beta": 115.33}, "sites": [["Cu", "2a", 0, 0, 0], ["Cd", "2a", 0.3326, 0, 0.3168], ["Al", "2a", 0.6598, 0, 0.6341], ["Te", "2a", 0.1513, 0, 0.8802], ["Te", "2a", 0.5046, 0, 0.2199], ["Te", "2a", 0.8347, 0, 0.606]], "relaxed_in": "r²SCAN+rVV10", "starting_structure": "a calculated one, made by putting other elements into a structure from the Materials Project or the Crystallography Open Database and relaxing it with the learned potential PET-OMat", "slab": {"atoms": 48, "thickness_A": 17.5, "surface_cell": {"a": 7.56, "b": 10.68, "gamma": 90.4}}}, "values": {"mean_surface_energy_J_per_m2": null, "ionisation_energy_eV": null, "electron_affinity_eV": null}, "ground_state": {"method": "r²SCAN+rVV10", "program": "dft", "energy_above_hull_meV_per_atom": 16, "magnetic_order": "none"}, "notes_on_the_results": {"notes": ["As cut, the slab has an electric field inside, from a polar cut or from charge that passes between its sides, and it wasn't relaxed. Another termination of this face needn't have one. Such a field tilts a slab's levels, and makes its energy depend on its thickness. So its figures are unreliable, and none is given as a value.", "The cut breaks 2.5 Al–Te (2.61 to 2.69 Å), 2.5 Cd–Te (2.80 to 2.81 Å) and 2.5 Cu–Te (2.55 to 2.59 Å) bonds per nm², for the two new faces together."], "on_the_method": {"known_error": "None applies, since it gives no value."}}, "run_times": {"this_property": ["The learned potential PET-OMat, first guess at the structure, which DFT may not use (6 atoms): 8 s on 4 vCPUs (Intel Xeon).", "The learned potential PET-OMat, screening and relaxations of candidate slabs, 5 runs (at most 128 atoms): from 33 s (1 face) to 3.1 min (14 faces) on 16 vCPUs, summing to 6.8 min.", "r²SCAN+rVV10 relaxation in a fixed cell (30 atoms, 8 k-points, cell with vacuum, 5 steps): 5 s on one H100 GPU.", "r²SCAN+rVV10 relaxation in a fixed cell (48 atoms, 8 k-points, cell with vacuum, 6 steps): 1.8 min on 16 vCPUs (AMD EPYC).", "r²SCAN+rVV10 single point, 20 runs: from 15 s (12 atoms, 96 k-points) to 3.9 min (48 atoms, 56 k-points, cell with vacuum) on 16 vCPUs (AMD EPYC), summing to 28 min.", "r²SCAN+rVV10 single point, 4 runs (6 atoms): from 26 s (168 k-points) to 33 s (210 k-points) on 4 vCPUs, summing to 2.0 min.", "r²SCAN+rVV10 single point with band energies (48 atoms, 15 k-points, bands at 17 k-points, cell with vacuum): 2.8 min on 16 vCPUs (AMD EPYC).", "r²SCAN+rVV10 single point with band energies, 2 runs (6 atoms, bands at 1 k-point): 10 s (72 k-points) and 15 s (135 k-points) on 4 vCPUs (AMD EPYC).", "HSE06 single point with band energies (6 atoms, 72 k-points, bands at 2 k-points): 18 s on 16 vCPUs (AMD EPYC).", "HSE06 single point (30 atoms, 6 k-points, cell with vacuum): 17 min on 16 vCPUs (AMD EPYC).", "Together these used 15 vCPU-hours and 5 s of an H100.", "These runs were for 7 cuts of its faces together."]}}